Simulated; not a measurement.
{"formula": "CsNaTiO3", "space_group": "Cmcm", "property": "point defect", "of": {"defect": "Al on Ti's site"}, "method": {"name": "r²SCAN supercell at one k-point, searched from several starting structures in PBEsol, relaxed in VASP, given its energies by single points in our DFT code, corrected for its size, and set against HSE06's band edges", "program": "VASP 6.6.1 for the supercells' structures, with our DFT code for their energies, our DFT code for the band edges and the permittivity, and pydefect 0.10.1 for the correction", "known_error": "Twenty-four acceptors' levels were 0.26 eV from measured ones on average, and mostly too deep; formation energies were 0.5 eV off for Schottky and Frenkel pairs, nearly all in halides, and a like calculation of neutral oxygen vacancies was 0.8 eV off. All those tests but the oxygen vacancies' had VASP's energies for the supercells, and not our DFT code's. The cells weren't relaxed again in our DFT code, which would usually change the energies only slightly. A capture's relaxation and emission peak are more sensitive to that."}, "notes": ["Charges from +1 to −1 were calculated, in a supercell of 72 atoms whose images lie 11.2 Å apart. There, at one mean-value k-point, away from Γ, VASP relaxed ten defect structures with PBEsol, and then, with r²SCAN, the best at each charge that the defect held. A relaxation stops, often at its first step in the second functional, once it is predicted to gain under 4 meV more in the first or 8 meV in the second, and that gain is counted. One that runs out of steps may have up to 50 meV left. The size correction (after Kumagai and Oba) uses a static permittivity of 7.4 to 16.1 by axis.", "The remaining notes are on the crystal's structure and ground state.", "In a wide-gap oxide of Ti, V, Nb, Ta, Mo or W, the gap in r²SCAN is typically 0 to 15% below the measured edge of absorption, by our tests."], "caution": "Some of these results are doubtful; see the notes after them.", "values": {"host_band_gap_eV": 5.16, "stable_charges": [1, 0, -1], "transition_levels": [{"charges": "+1/0", "above_valence_band_eV": 0.85, "below_conduction_band_eV": 4.31}, {"charges": "0/-1", "above_valence_band_eV": 1.64, "below_conduction_band_eV": 3.53}], "formation_energy_with_fermi_level_at_valence_band_top_eV": {"+1": null, "0": 1.92, "-1": 3.56}, "formation_energy_with_fermi_level_in_mid_gap_eV": 0.98, "growth_for_these_energies": {"favours_the_defect": "most", "chemical_potentials_from_elements_at_0_K_eV": {"Al": -7.2, "Ti": -9.01}, "in_equilibrium_with": ["O₂ gas at 1000 K and 1 bar", "solid NaAlO₂ from the Materials Project", "solid Cs₆Ti₂O₇ from the Materials Project", "solid Na₄TiO₄ from the Materials Project"]}, "unpaired_electrons": {"+1": null, "0": 1, "-1": 0}, "capture_of_a_carrier": {"charge_before": 0, "captures": "electron", "zero_phonon_line_eV": 3.53, "relaxation_energy_eV": 0.78, "mean_phonon_energy_meV": 58, "huang_rhys_factor": 13.5, "classical_barrier_to_nonradiative_capture_eV": 2.39, "emission_peak_if_radiative_eV": 2.74, "emission_width_at_300_K_eV": 0.56}}, "structure": {"cell": {"a": 6.007, "b": 11.207, "c": 5.627}, "sites": [["Cs", "4c", 0, 0.2317, 0.25], ["Na", "4c", 0, 0.9265, 0.25], ["Ti", "4c", 0, 0.5484, 0.25], ["O", "4c", 0, 0.7045, 0.25], ["O", "8e", 0.2885, 0, 0]], "relaxed_in": "r²SCAN", "starting_structure": "a calculated one from the Materials Project"}, "ground_state": {"method": "r²SCAN", "program": "our DFT code", "energy_above_hull_meV_per_atom": 0, "magnetic_order": "none"}, "notes_on_the_results": {"notes": ["Aligned by the mean electrostatic potential, HSE06's valence-band top lies 0.71 eV below r²SCAN's, and its conduction-band bottom 0.53 eV above r²SCAN's, whose gap is 3.92 eV with the supercell's settings. Unless it is said below, a deep level stays put while those edges move, so its depth changes by that edge's shift.", "The formation energies and levels are from single points in our DFT code with r²SCAN, at the same k-point, on the structures that VASP relaxed: the perfect cell's and the defect's at charges of +1, 0 and −1. The elements' energies are our DFT code's too, as the chemical potentials are. The structures, the spins, the orbitals that decide which states count and the relaxation that follows a capture are VASP's. So are r²SCAN's own gap and band edges above, and the energy by which the perfect crystal traps a carrier, which therefore compares only roughly with the energies here.", "At a charge of −1, it has 5 O at 1.76 to 1.96 Å, where Ti had 5 O at 1.75 to 1.97 Å. At a charge of 0, with one unpaired electron and 71% of the atoms' spin on one O, it has 5 O at 1.84 to 1.89 Å, where Ti had 5 O at 1.75 to 1.97 Å. At a charge of +1, it has 5 O at 1.78 to 2.12 Å, where Ti had 5 O at 1.75 to 1.97 Å, and lies 0.4 Å off the site, and 2 O atoms have moved 0.8 Å off their sites, and two O have formed a bond of 1.54 Å.", "At a charge of 0 the defect can capture an electron from the conduction-band bottom, which frees 3.53 eV. The atoms then move, by 2.1 amu^½ Å in mass-weighted distance, and give 0.78 eV to phonons, so the emission peaks at 2.74 eV. Of that relaxation, 0.32 eV is the correction for the cell's size, mostly for the ions' polarisation beyond it. The motion and its forces are only those within the cell. By the forces that set off that motion, the phonons' mean energy is 58 meV, and so the Huang–Rhys factor is 14. That makes the band 0.50 eV wide at half its height in the cold, and 0.56 eV at 300 K. The two states' parabolas cross 2.4 eV up, which is the classical barrier to capture without light. Any error in HSE06's gap passes into these energies. Stiff modes rule the phonons' mean energy, so the Huang–Rhys factor is a lower bound. The electron is taken from its band's edge, though by this method it first traps itself in this crystal, by 0.57 eV, which would lower the zero-phonon line by as much. In our tests in GaN, this method's emission peaks were 0.15 to 0.9 eV too low.", "O₂ is taken as no richer than at 1000 K and 1 bar, and all else is at 0 K. With the Fermi level less than 1.60 eV below the conduction-band bottom its energy is below zero, so it would form until it had pushed the Fermi level back.", "By this method, the last hole at a charge of +1 is bound hardly more deeply, if at all, than one that traps itself in the perfect crystal, which gains 0.64 eV with its self-interaction avoided. So it may belong or pass to the host, and that charge may not be stable. This Al has no valence electron left to give once the defect's charge is −1, so at +1 the further holes are on the host's atoms. Only the nearest neighbours are listed, so longer bonds may be left out. In such a compound of Ti, HSE06's gap may be too wide as well as too narrow, and the levels' depths err with it. The edges' error also passes into the formation energies of charged states, and of those with a shallow or localised carrier.", "With two or more holes, this defect may have a lower structure than the search found, since two O atoms can then bond, and not every pair was tried. So the values that this is likeliest to change aren't given, and the others are for the structures that were found."]}, "run_times": {"this_property": ["Our DFT code, r²SCAN single point (12 atoms, 48 k-points): 11 s on 4 vCPUs (Intel Xeon).", "Our DFT code, HSE06 single point with band energies, 2 runs (12 atoms, 36 k-points, bands at 1 k-point): 20 s each on 16 vCPUs (AMD EPYC).", "Our DFT code, r²SCAN single point with band energies (12 atoms, 90 k-points, bands at 4 k-points): 15 s on 4 vCPUs (Intel Xeon).", "Our DFT code, r²SCAN DFPT Γ-point phonons, permittivity and Born charges with their ground state (12 atoms, 48 k-points, further k-points of its own for the field's response): 19 s on 16 vCPUs (AMD EPYC).", "pydefect, finite-size charge corrections, 11 runs: 2 to 3 s each on 4 vCPUs (AMD EPYC), summing to 27 s.", "Our DFT code, r²SCAN single point, 4 runs (72 atoms, 1 k-point): from 16 s (charged cell) to 53 s on 4 vCPUs (Intel Xeon), summing to 2.1 min.", "Its runs, timed or not, include those on the perfect crystal, and any on an element, but not those behind its hull of competing phases."]}}